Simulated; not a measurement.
{"formula": "RbMnBeAs2", "space_group": "I-4m2", "property": "band gap", "method": {"name": "HSE06, without phonons or spin–orbit coupling", "program": "dft", "known_error": "In our tests HSE06 and r²SCAN disagreed on which magnets are half-metals, as on Co₂MnSi and Co₂FeSi, and we have no test of one spin's gap against measurement."}, "notes": ["The run keeps the crystal's symmetry, so it could miss a gap that needs orbitals or charges to order.", "HSE06 exaggerates a metal's splitting of the spins, and can make a half-metal of one that really has no such gap, or no moments.", "The remaining notes are on the crystal's structure and ground state.", "r²SCAN can give a metal moments that are too large, or that the real one lacks, and can choose the wrong order."], "structure": {"cell": {"a": 3.991, "c": 14.412}, "sites": [["Rb", "2a", 0, 0, 0], ["Mn", "2c", 0, 0.5, 0.25], ["Be", "2d", 0, 0.5, 0.75], ["As", "4e", 0, 0, 0.3459]], "relaxed_in": "r²SCAN", "starting_structure": "a calculated one from the Open Quantum Materials Database"}, "values": {"band_gap_eV": 0.0, "gap_of_one_spin_eV": 2.15}, "ground_state": {"method": "r²SCAN", "program": "dft", "energy_above_hull_meV_per_atom": 28, "band_gap_eV": 0.0, "magnetic_order": "ferromagnetic"}, "notes_on_the_results": {"notes": ["It is a half-metal in HSE06: the minority spin has a gap of 2.15 eV, with the Fermi level about 1.1 eV above the gap's lower edge.", "In r²SCAN it is a half-metal too."]}, "run_times": {"this_property": ["HSE06 single point with band energies (5 atoms, 147 k-points, bands at 5 k-points, spin-polarised): 40 s on 16 vCPUs (Intel Xeon).", "HSE06 single point (5 atoms, 147 k-points, spin-polarised): 47 s on 16 vCPUs (Intel Xeon).", "Together these used 23 vCPU-minutes."]}}